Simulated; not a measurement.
{"formula": "La3CuO6", "space_group": "P2/m", "property": "surface energy and band edges", "of": {"face": "(0 1 2)", "termination": "O, with O at 0.56 Å and LaO at 1.09 Å beneath it as cut"}, "method": {"name": "r²SCAN on a slab, with HSE06 for the band edges that are marked so", "program": "dft", "known_error": "In our tests on ten faces, ionisation energies were on average 0.4 eV off in HSE06 and 0.8 in r²SCAN, and up to 1.1 and 1.7 too low (MgO), and seven faces' affinities 0.3 and 0.4 eV off on average, and up to 0.9 and 1.2; the surface energy is untested."}, "notes": ["The band edges are the crystal's own, and leave out the face's states in the gap.", "The cut breaks 15.4 La–O (2.32 to 2.93 Å), 3.9 Cu–O (1.85 Å) and 1.9 La–La (3.34 Å) bonds per nm², for the two new faces together.", "The La–La pairs were taken for bonds by their distances alone. Here those atoms are at most weakly bonded to each other, so those pairs are better read as contacts.", "The slab is bare and stoichiometric. A learned potential (PET-OMat) chose its cut and starting positions, from which r²SCAN relaxed it, with its middle held. A reconstruction may have been missed.", "The remaining notes are on the crystal's structure and ground state.", "In our tests on oxides and fluorides of Cu or Ag that is beyond divalent, the gap in r²SCAN was typically 45 to 65% narrower than HSE06's, which may itself be too wide."], "values": {"surface_energy_J_per_m2": 0.99, "ionisation_energy_eV": 5.72, "electron_affinity_eV": 4.59, "ionisation_energy_hse06_eV": 6.51, "electron_affinity_hse06_eV": 4.17, "gap_at_face_eV": 0.68, "empty_surface_states_below_conduction_bottom_eV": 0.44, "tensile_surface_stress_averaged_over_directions_N_per_m": 0.9, "outer_atoms_move_out_from_slab_middle_A": {"O": -0.33}}, "structure": {"cell": {"a": 3.983, "b": 5.605, "c": 6.849, "beta": 103.64}, "sites": [["La", "1a", 0, 0, 0], ["La", "2n", 0.3857, 0.5, 0.7191], ["Cu", "1c", 0, 0, 0.5], ["O", "2j", 0.5, 0.2546, 0], ["O", "4o", 0.1296, 0.237, 0.3439]], "relaxed_in": "r²SCAN", "starting_structure": "a calculated one, made by putting other elements into a structure from the Materials Project or the Crystallography Open Database and relaxing it with the learned potential PET-OMat", "slab": {"atoms": 60, "thickness_A": 17.2, "surface_cell": {"a": 3.98, "b": 13.14, "gamma": 82.9}}}, "ground_state": {"method": "r²SCAN", "program": "dft", "energy_above_hull_meV_per_atom": 2, "magnetic_order": "none"}, "notes_on_the_results": {"notes": ["The remaining notes are on the crystal's structure and ground state.", "The crystal's relaxation began in space group P-1 with 10 atoms in the primitive cell, and ended within 0.03 Å of the higher symmetry of space group P2/m."]}, "run_times": {"this_property": ["The learned potential PET-OMat, first guess at the structure, which DFT may not use (10 atoms): 8 s on 4 vCPUs (Intel Xeon).", "The learned potential PET-OMat, screening and relaxations of candidate slabs, 3 runs (at most 128 atoms): from 80 s (1 face) to 5.7 min (13 faces) on 16 vCPUs (AMD EPYC), summing to 8.4 min.", "r²SCAN relaxation in a fixed cell, 6 runs (cell with vacuum): from 18 s (40 atoms, 9 k-points, 6 steps) to 54 s (60 atoms, 12 k-points, 6 steps) on 16 vCPUs (AMD EPYC), summing to 3.1 min.", "r²SCAN single point, 7 runs (cell with vacuum): from 15 s (40 atoms, 9 k-points) to 52 s (60 atoms, 24 k-points) on 16 vCPUs (AMD EPYC), summing to 3.2 min.", "r²SCAN single point, 5 runs: from 8 s (10 atoms, 72 k-points) to 45 s (40 atoms, 8 k-points, cell with vacuum) on 4 vCPUs (AMD EPYC), summing to 1.9 min.", "r²SCAN single point with band energies, 3 runs (60 atoms, cell with vacuum): from 49 s (9 k-points, bands at 20 k-points) to 88 s (24 k-points, bands at 26 k-points) on 16 vCPUs (AMD EPYC), summing to 3.2 min.", "r²SCAN single point with band energies, 2 runs (10 atoms, bands at 1 k-point): 6 s (54 k-points) and 9 s (96 k-points) on 4 vCPUs (AMD EPYC).", "HSE06 single point with band energies (10 atoms, 96 k-points, bands at 4 k-points): 26 s on 16 vCPUs (AMD EPYC).", "HSE06 single point, 3 runs (40 atoms, cell with vacuum): from 15 min (4 k-points) to 79 min (10 k-points) on 16 vCPUs (AMD EPYC), summing to 2.5 h.", "Together these used 45 vCPU-hours.", "These runs were for 3 cuts of its faces together."]}}